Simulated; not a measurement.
{"formula": "In(NH3)F3", "space_group": "Aem2", "property": "band gap", "method": {"name": "HSE06, without phonons or spin–orbit coupling, but for the values that name the coupling", "program": "dft"}, "values": {"band_gap_eV": 6.3, "gap_type": "direct", "valence_top_at": "Γ", "conduction_bottom_at": "Γ", "least_direct_gap_eV": 6.3, "band_gap_with_spin_orbit_eV": 6.3}, "structure": {"cell": {"a": 5.917, "b": 5.908, "c": 9.71}, "sites": [["In", "4c", 0.2504, 0.25, 0], ["N", "4c", 0.2161, 0.25, 0.222], ["H", "4c", 0.0478, 0.25, 0.2477], ["H", "8d", 0.2878, 0.109, 0.2641], ["F", "4a", 0, 0, 0.4836], ["F", "4b", 0.5, 0, -0.0026], ["F", "4c", 0.2626, 0.25, 0.7899]], "relaxed_in": "r²SCAN+rVV10", "starting_structure": "a guess, made by putting other elements into another crystal's structure, and relaxing or resizing it with learned potentials"}, "ground_state": {"method": "r²SCAN+rVV10", "program": "dft", "energy_above_hull_meV_per_atom": 0, "band_gap_eV": 5.07, "magnetic_order": "none"}, "notes_on_the_results": {"notes": ["Spin–orbit coupling doesn't change the gap in r²SCAN on this structure, and so is taken not to change HSE06's."], "on_the_method": {"known_error": "In our tests on 19 halides to which it gave over 6 eV, HSE06 was 2 eV narrower than the measured gap on average."}}, "run_times": {"this_property": ["HSE06 single point with band energies (16 atoms, 36 k-points, bands at 3 k-points): 15 s on 16 vCPUs (AMD EPYC).", "r²SCAN single point, 2 runs (16 atoms): 6 s (60 k-points) and 16 s (240 k-points) on 4 vCPUs.", "r²SCAN single point with band energies (16 atoms, 60 k-points, bands at 76 k-points): 7 s on 16 vCPUs (AMD EPYC).", "r²SCAN single point with band energies (16 atoms, 60 k-points, bands at 4 k-points): 6 s on 4 vCPUs (AMD EPYC).", "r²SCAN+SOC single point with band energies (16 atoms, 60 k-points, with a search for the band edges over many further k-points): 21 s on 16 vCPUs (AMD EPYC).", "Together these used 13 vCPU-minutes.", "Of these, the runs added for a study of the band edges with spin–orbit coupling (methods run: r²SCAN, r²SCAN+SOC) used 9.3 vCPU-minutes.", "A calculation may also rest on runs that weren't added for it."]}}